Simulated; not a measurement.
{"formula": "Cu2CdGeSe4", "space_group": "I-42m", "property": "point defect", "of": {"defect": "N on Se's site"}, "method": {"name": "HSE06 supercell at one k-point, with the atoms held where r²SCAN left them after a search in PBEsol, and corrected for its size", "program": "VASP 6.6.1, with our DFT code for the band gap and the permittivities, our DFT code for the step to the valence-band top, and pydefect 0.10.1 for the correction", "known_error": "Only two deep acceptors' levels were checked, which were 0.06 and 0.13 eV deeper than measured. Any check of this hybrid's levels against measurement, here or in the notes, used r²SCAN's step from the supercell's highest filled level to the valence-band top. None was repeated with the hybrid's own step, which is used here. That step is calculated in our DFT code, and is taken to be the same in VASP."}, "notes": ["Only the nearest neighbours are listed, so longer bonds may be left out.", "The remaining notes are on the crystal's structure and ground state.", "r²SCAN puts Cu's and Ag's filled d levels too high, so such a compound's gap is typically 0.6 to 1.1 eV too narrow, and can close."], "caution": "Some of these results are doubtful; see the notes after them.", "structure": {"cell": {"a": 5.773, "c": 11.081}, "sites": [["Cu", "4d", 0, 0.5, 0.25], ["Cd", "2a", 0, 0, 0], ["Ge", "2b", 0, 0, 0.5], ["Se", "8i", 0.2307, 0.2307, 0.3648]], "relaxed_in": "r²SCAN", "starting_structure": "a calculated one from the Materials Project"}, "values": {"host_band_gap_eV": 0.85, "stable_charges": [0, -1], "transition_levels": [{"charges": "0/-1", "above_valence_band_eV": null, "below_conduction_band_eV": null}]}, "ground_state": {"method": "r²SCAN", "program": "our DFT code", "energy_above_hull_meV_per_atom": 3, "magnetic_order": "none"}, "notes_on_the_results": {"notes": ["Charges from +1 to −1 were calculated, in a supercell of 48 atoms whose images lie 10.7 Å apart. There, at one mean-value k-point, away from Γ, VASP relaxed seven defect structures with PBEsol, and then, with r²SCAN, the best at each charge that the defect held. A relaxation stops, often at its first step in the second functional, once it is predicted to gain under 4 meV more in the first or 8 meV in the second, and that gain is counted. One that runs out of steps may have up to 50 meV left. The size correction (after Kumagai and Oba) uses a static permittivity of 13.2 to 13.5 by axis, from our DFT code's perturbation theory with r²SCAN. That functional gives this crystal a direct gap of only 0.16 eV, so the permittivity is a rough one, from a coarse k-mesh that avoids the points of high symmetry.", "VASP then ran HSE06 on two of the defect's structures and on the perfect cell, with the atoms held. Those are the states that were stable in r²SCAN or might become so, and the hybrid hasn't tested any other charge. The valence-band top is the perfect cell's highest level, moved by HSE06's own step from its k-point to the true top, and the gap of 0.8 eV is HSE06's by our DFT code. The step from the perfect cell's highest filled level to the valence-band top is 0.19 eV, by two HSE06 runs in our DFT code on r²SCAN's structures: the perfect supercell at its one k-point, and the crystal's own cell on a k-mesh. Having only one k-point shifts that level, usually downwards through the exact exchange, and counting the step from it cancels that error.", "A carrier is widely spread in the hybrid. In so small a cell its exchange with itself and the size correction then make its level too deep, so that isn't settled. In our tests such acceptors came out 0.15 to 0.35 eV deeper than measured.", "As the Fermi level rises through the gap, the defect's charge goes from 0 to −1. (0/−1) isn't settled, and came out 0.11 eV above the valence-band top and 0.74 eV below the conduction-band bottom. No positive state was found to be stable in the gap.", "Counting from the valence-band top, the study from r²SCAN's energies, in the same gap, has (0/−1) shallow, about 0.05 eV from the valence-band top by a hydrogen-like model.", "At a charge of −1, it has 1 Ge at 1.84 Å, 2 Cu at 1.95 Å and 1 Cd at 2.23 Å, where Se had 2 Cu at 2.41 Å, 1 Ge at 2.41 Å and 1 Cd at 2.66 Å. At a charge of 0, with one unpaired electron and 37% of the atoms' spin on two Cu and one N, it has 1 Ge at 1.84 Å, 2 Cu at 1.95 Å and 1 Cd at 2.24 Å, where Se had 2 Cu at 2.41 Å, 1 Ge at 2.41 Å and 1 Cd at 2.66 Å.", "At a charge of 0 a carrier has a wide orbital, which in so small a cell gains up to 0.12 eV too much by exchange with itself, so it may be bound that much less.", "The remaining notes are on the crystal's structure and ground state.", "An estimate puts this formula's other structure higher. It rests on a stored DFT result in our DFT code's r²SCAN+rVV10, shifted by a fit to the scale of our DFT code's r²SCAN. Only the shift depends on a structure that a learned potential relaxed."]}, "run_times": {"this_property": ["Our DFT code, r²SCAN single point (8 atoms, 75 k-points): 8 s on 4 vCPUs (AMD EPYC).", "Our DFT code, HSE06 single point with band energies, 2 runs (8 atoms, 75 k-points): 41 s (bands at 1 k-point) and 57 s (bands at 3 k-points) on 16 vCPUs (AMD EPYC).", "Our DFT code, HSE06 single point (8 atoms, 75 k-points): 34 s on 16 vCPUs (AMD EPYC).", "Our DFT code, r²SCAN single point with band energies (8 atoms, 5×5×5 k-mesh, bands at 4 k-points): 15 s on 4 vCPUs (AMD EPYC).", "Our DFT code, r²SCAN DFPT permittivity and Born charges with their ground state (8 atoms, 75 k-points): 18 min on 4 vCPUs (AMD EPYC).", "Our DFT code, r²SCAN DFPT Γ-point phonons with their ground state (8 atoms, 75 k-points): 13 min on 16 vCPUs (AMD EPYC).", "pydefect, finite-size charge corrections, 7 runs: 2 s each on 4 vCPUs (AMD EPYC), summing to 14 s.", "Our DFT code, HSE06 single point of the perfect supercell for the step to the valence-band top (48 atoms, 1 k-point): 13 s on 16 vCPUs (Intel Xeon).", "Our DFT code, HSE06 single point with band edges for the step to the valence-band top (8 atoms, 125 k-points): 22 s on 16 vCPUs (Intel Xeon).", "Its runs, timed or not, include those on the perfect crystal, and the semilocal search for the defect's structures."]}}